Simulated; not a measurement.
{"formula": "MgCoFe2Ti3(PO4)6", "space_group": "P1", "property": "effective masses", "method": {"name": "r²SCAN+U without spin–orbit coupling or phonons, as the bare bands' conductivity masses, averaged over each edge's carriers at 300 K", "program": "The DFT code and BoltzTraP2 26.3.1"}, "notes": ["A carrier's mass is the harmonic mean over directions.", "The distance to the next band is the least at one k-point, among the states within 0.1 eV of the edge.", "A density-of-states mass is that of one band with both spins which would hold as many carriers.", "The moments are held in their order, which a real crystal may have lost at 300 K. Another order, even of nearly the same energy, can halve or double a heavy mass.", "Values are capped at 50 mₑ. A heavier mass is only rough, and the interpolation's noise can make it far too light.", "These masses can depend strongly on the U, and with the same U two codes differed by a quarter in one of our tests. Real carriers in such a crystal may hop as small polarons, which are left out.", "Coordinates of k are in the reciprocal axes of the conventional cell.", "The remaining notes are on the crystal's structure and ground state.", "In our tests on oxides, the gap in r²SCAN with a U missed measured ones by 0.5 eV on average, and was about as often too wide as too narrow.", "r²SCAN+U can choose the wrong magnetic order, or give one to a crystal that really has none."], "caution": "Some of these results are doubtful; see the notes after them.", "values": {"electron_mass_mₑ": "over 50", "electron_masses_by_direction_mₑ": {"at 13° from [111]": 34, "at 23° from [11−1]": "over 50", "at 9° from [1−10]": "over 50"}, "electron_density_of_states_mass_mₑ": 11, "effective_density_of_conduction_states_at_300_K_per_cm3": 9.3e+20, "conduction_bottom_at": "zone-boundary point k = (0.5, 0.5, 0.5)", "distance_to_the_next_conduction_band_of_its_spin_eV": 0.19, "distance_to_the_conduction_bottom_of_the_other_spin_eV": 0.24, "hole_mass_mₑ": "over 50", "hole_masses_by_direction_mₑ": {"at 11° from b": "over 50", "at 22° from [1−10]": "over 50", "at 8° from the normal to the ab plane": "over 50"}, "hole_density_of_states_mass_mₑ": 15, "effective_density_of_valence_states_at_300_K_per_cm3": 1.4e+21, "valence_top_at": "zone-boundary point k = (0.5, 0.5, 0.5)", "distance_to_the_next_valence_band_of_its_spin_eV": 0.24, "distance_to_the_valence_top_of_the_other_spin_eV": 2.27}, "structure": {"cell": {"a": 8.421, "b": 8.556, "c": 8.515, "alpha": 61.48, "beta": 62.25, "gamma": 61.48}, "sites": [["Mg", "1a", 0.0011, 0.0008, 0.005], ["Co", "1a", 0.339, 0.3653, 0.3705], ["Fe", "1a", 0.4793, 0.5192, 0.5171], ["Fe", "1a", 0.7304, 0.3901, 0.1398], ["Ti", "1a", 0.1419, 0.1584, 0.1547], ["Ti", "1a", 0.6319, 0.6627, 0.6386], ["Ti", "1a", 0.8472, 0.876, 0.8536], ["P", "1a", 0.036, 0.4759, 0.7487], ["P", "1a", 0.2358, 0.975, 0.5598], ["P", "1a", 0.4492, 0.7753, 0.0367], ["P", "1a", 0.552, 0.2678, 0.9588], ["P", "1a", 0.7402, 0.0589, 0.4558], ["P", "1a", 0.9329, 0.5637, 0.2492], ["O", "1a", 0.0329, 0.2887, 0.9202], ["O", "1a", 0.0779, 0.9474, 0.755], ["O", "1a", 0.1019, 0.5053, 0.3044], ["O", "1a", 0.1596, 0.0302, 0.4016], ["O", "1a", 0.2337, 0.4603, 0.6046], ["O", "1a", 0.2491, 0.9218, 0.0688], ["O", "1a", 0.3013, 0.1212, 0.5371], ["O", "1a", 0.3826, 0.2101, 0.0201], ["O", "1a", 0.3889, 0.7794, 0.5677], ["O", "1a", 0.4718, 0.6052, 0.2194], ["O", "1a", 0.4894, 0.7076, 0.8835], ["O", "1a", 0.5415, 0.3278, 0.108], ["O", "1a", 0.5568, 0.4245, 0.7668], ["O", "1a", 0.5942, 0.2601, 0.4394], ["O", "1a", 0.6016, 0.8591, 0.9809], ["O", "1a", 0.6726, 0.91, 0.4875], ["O", "1a", 0.7451, 0.1047, 0.9345], ["O", "1a", 0.7388, 0.5849, 0.4059], ["O", "1a", 0.8171, 0.0048, 0.6125], ["O", "1a", 0.8858, 0.5163, 0.6723], ["O", "1a", 0.8922, 0.0863, 0.255], ["O", "1a", 0.9199, 0.7597, 0.091], ["O", "1a", 0.9464, 0.417, 0.1816], ["O", "1a", 0.9769, 0.6368, 0.8215]], "relaxed_in": "r²SCAN+U (U = 2.3 eV on Co, 2.5 eV on Fe and 1.4 eV on Ti)", "starting_structure": "a calculated one from the Materials Project"}, "ground_state": {"method": "r²SCAN+U", "program": "dft", "energy_above_hull_meV_per_atom": 50, "magnetic_order": "ferrimagnetic", "kind_of_order_is_decided_in_this_method": false}, "notes_on_the_results": {"notes": ["Electrons, whose edge lies at the zone-boundary point k = (0.5, 0.5, 0.5): 34.5 mₑ at 13° from [111], 120 at 23° from [11−1] and 170 at 9° from [1−10], with a harmonic mean of 70. Their density-of-states mass, that of one band with both spins which would hold as many carriers as all their valleys do, is 11.1 mₑ. At the edge's own wavevector, the next band of its spin lies 0.26 eV higher. Among the states within 0.1 eV of the edge, that vertical distance falls to about 0.19 eV. The other spin's edge lies about 0.24 eV higher.", "Holes, whose edge lies at the zone-boundary point k = (0.5, 0.5, 0.5): 95 mₑ at 11° from b, 360 at 22° from [1−10] and 670 at 8° from the normal to the ab plane, with a harmonic mean of 200. Their density-of-states mass, that of one band with both spins which would hold as many carriers as all their valleys do, is 14.9 mₑ. At the edge's own wavevector, the next band of its spin lies 0.29 eV lower. Among the states within 0.1 eV of the edge, that vertical distance falls to about 0.24 eV. The other spin's edge lies about 2.27 eV lower.", "The gap of these bands, 0.75 eV, is well under HSE06's, 1.55, but HSE06 can overstate the gaps of such compounds, so either may be the nearer.", "The remaining notes are on the crystal's structure and ground state.", "The lowest calculated mixture of competing phases rests on the fitted energy of Co, with which that metal's compounds are usually off by 0.1 eV for each of its atoms, and seldom by over 0.3. Alloys and other metal-rich compounds of Co are left out in r²SCAN+U, and one of them might lower the mixture.", "The magnetic order is undecided, since the lowest states are too close to rank with confidence."], "on_the_method": {"known_error": "We have no test on magnets or on bands as narrow as its electrons' and holes', whose masses depend strongly on the functional and the U, and whose real carriers often hop as small polarons."}}, "run_times": {"this_property": ["r²SCAN+U single point with band energies, 5 runs (37 atoms, 90 k-points, spin-polarised): from 2.1 min (bands at 1 k-point) to 4.0 min (bands at 320 k-points) on 16 vCPUs, summing to 16 min.", "BoltzTraP2, band interpolation and Boltzmann transport (37 atoms, 8 bands, 63 irreducible k-points): 4 s on 4 vCPUs (AMD EPYC).", "Together these used 4.2 vCPU-hours."]}}